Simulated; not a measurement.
{"material": "amorphous SiO₂/largely crystalline HfO₂ with an oxide layer of 75% Rb and 25% Y", "family": "dipole layers between amorphous silica and largely crystalline hafnia", "design": {"dopant": "Rb", "codopant": "Y", "share": 25}, "added_cations_1e14_per_cm2": {"Rb": 5.44, "Y": 1.81}, "method": "Learned potentials made this structure. NEP89 quenched the two films, and PET-MAD relaxed them, and then, with every mass set to 25 u, melted the middle of the stack at 5000 K, held it at 3200 K for 4.5 ps, cooled it to 1400 K in 9 ps and then to 100 K, and relaxed it. r²SCAN at 500 eV (PAW, Γ point, dipole correction) then relaxed it for up to 12 steps, towards 0.12 eV/Å. Atoms tagged 0 stayed where the potentials put them, and those tagged 2 moved as one body. The undoped stacks' and crystalline oxides' values were calculated beforehand in the DFT code, with the same PAW files. A threshold shift is the vacuum step of a blank, which is the same stack with a layer of HfO₂, less this stack's.", "check_against_measurements": "This method missed its check: for six elements, differences between mean shifts were 0.32 V off, where 0.25 was allowed and predicting no change gives 0.44. That supports a large change's direction, and not its size. The other quantities are unchecked. No measured shift was compared for Rb. Measured with Y alone, in other stacks: −0.14 V for 0.1 nm of its oxide, and −0.22 V for 0.7 nm (Zheng et al., IEEE Transactions on Electron Devices, 2022).", "limits": "There is no silicon channel, gate metal or fixed charge, and the layer was put at the interface by hand. The potentials have no explicit long-range electrostatics. PET-MAD's energies favour large dipoles more than r²SCAN's do, so it probably exaggerates differences between layers. The slab's free faces can set its gap. The melt's height is fixed by an assumed volume for each oxide, which the added thickness mostly repeats.", "note": "This is one small glass. Its step scatters from glass to glass by 0.6 to 1.2 V, depending on the layer, so only the mean of many is a prediction. A state's shares are as the DFT code divides it among the atoms, and another division would give other shares.", "zero_of_the_shifts": "The blank only adds HfO₂ to HfO₂, which should shift nothing, yet its vacuum step lies 0.26 ± 0.05 V from that of the stack with no layer, for an unknown cause. So the zero of these shifts is unsure by about that much, and those from the blank were mostly more negative than the measured ones.", "threshold_shift_of_all_cells_V": {"mean": -1.668, "standard_error": 0.107, "cells": 122, "mean_from_the_stack_with_no_layer": -1.406}, "r2SCAN": {"vacuum_step_hafnia_less_silica_eV": 0.397, "slab_gap_eV": 3.605, "highest_filled_state_shares": {"O": 0.93, "Si": 0.0, "Hf": 0.05, "Rb": 0.02, "Y": 0.0}, "lowest_empty_state_shares": {"O": 0.69, "Si": 0.24, "Hf": 0.0, "Rb": 0.07, "Y": 0.0}, "threshold_shift_V": -1.413, "largest_force_left_eV_per_angstrom": 0.103, "dopants": {"Rb": {"effective_coordination_number": 5.3, "oxygen_bond_angstrom": 2.907, "share_of_its_oxygens_on_Si": 0.73, "share_of_its_oxygens_on_Hf": 0.27}, "Y": {"effective_coordination_number": 5.41, "oxygen_bond_angstrom": 2.264, "share_of_its_oxygens_on_Si": 0.2, "share_of_its_oxygens_on_Hf": 0.8}}, "Si_O_Si_bridges": 47, "oxygens_on_one_Si": 3, "O_O_bonds": 0}, "structure_from_the_learned_potentials": {"cell_angstrom": [10.5, 10.5, 30.0], "elements": "O Si O O O Si Si Si Si O O Si O O O O Si O O O O O O Si O Si O O O O O Si O O O O Si O O Si O O Si O Si Si O O O Si Si Si Si O Si Si O Si O O O Si Si O O O O O O O O O O Hf O O O Hf Hf Hf O O O Hf O O O O Hf Hf Hf Hf O Hf Hf O O O O O Hf Hf O O O Hf Hf Hf O O O O O O O Hf O O O O O O O Hf O O Hf Hf Hf O O Hf O O O O Hf O O O O O O Hf Rb Rb O O Rb Y Rb O Rb Y O Rb O O", "tags": "10011101111111000001100011010111011110101011100001010001110100000111000122221112212121111111212211222121222122221112111221121212211122112211221211111111111111", "positions_angstrom": [[4.531, 9.882, 12.261], [4.524, 10.298, 6.112], [1.972, 4.996, 6.658], [3.147, 10.365, 10.095], [2.464, 5.401, 11.387], [3.91, 2.74, 12.455], [3.104, 3.962, 7.229], [10.04, 5.953, 12.296], [5.842, 9.386, 11.455], [0.856, 8.631, 10.462], [9.632, 4.311, 11.673], [0.583, 8.864, 12.048], [2.863, 3.672, 13.307], [7.36, 3.352, 10.85], [4.598, 0.019, 7.75], [3.506, 0.895, 5.449], [0.924, 6.164, 7.124], [7.426, 4.479, 6.506], [9.435, 8.549, 8.822], [0.712, 5.191, 13.249], [7.134, 10.258, 11.903], [1.912, 10.171, 7.054], [0.801, 6.593, 8.693], [9.848, 1.529, 6.457], [0.296, 7.51, 12.822], [7.346, 5.288, 13.611], [3.828, 8.836, 5.888], [8.943, 1.745, 12.21], [4.62, 3.964, 6.561], [6.109, 5.424, 12.558], [4.663, 6.144, 10.412], [10.44, 7.553, 9.668], [3.237, 8.404, 8.407], [2.848, 1.516, 12.025], [8.648, 6.193, 13.188], [3.026, 6.082, 14.258], [3.107, 10.472, 11.729], [7.57, 10.186, 7.706], [7.866, 3.724, 13.506], [2.565, 8.672, 6.932], [9.757, 9.817, 12.26], [9.697, 3.078, 6.863], [8.458, 3.292, 12.052], [6.179, 7.876, 11.89], [5.998, 6.39, 11.283], [2.15, 1.126, 6.332], [9.974, 0.565, 7.77], [9.91, 5.659, 6.74], [6.497, 2.114, 7.093], [3.627, 4.889, 10.323], [7.138, 0.727, 6.522], [8.642, 0.273, 11.604], [8.919, 4.444, 7.211], [8.658, 4.427, 8.83], [4.135, 9.626, 9.035], [7.324, 4.502, 9.714], [5.503, 9.323, 9.864], [2.351, 5.206, 13.097], [6.092, 4.233, 8.708], [1.923, 9.669, 12.508], [2.488, 2.455, 7.228], [8.942, 10.105, 8.588], [6.124, 3.7, 7.164], [1.508, 7.546, 6.45], [8.492, 1.073, 5.677], [7.207, 6.002, 10.285], [8.817, 0.359, 10.005], [9.804, 6.575, 10.76], [3.309, 4.565, 8.694], [6.03, 0.002, 5.576], [0.724, 1.404, 5.6], [4.157, 3.508, 10.979], [3.603, 2.784, 22.733], [5.353, 3.901, 23.014], [0.106, 5.311, 22.532], [5.347, 5.272, 24.483], [3.706, 6.832, 18.808], [7.269, 0.186, 20.238], [7.096, 5.77, 20.556], [7.106, 1.318, 24.124], [7.104, 0.061, 22.542], [9.168, 1.248, 19.785], [1.852, 0.021, 24.496], [5.272, 3.362, 18.94], [7.101, 8.035, 22.725], [5.317, 6.851, 20.689], [1.873, 9.338, 20.877], [0.15, 9.281, 18.777], [1.846, 7.923, 18.842], [3.466, 0.153, 20.35], [0.147, 5.423, 20.371], [1.962, 2.856, 18.967], [3.592, 5.312, 22.532], [8.674, 3.096, 19.027], [8.857, 3.899, 23.017], [8.85, 5.274, 24.484], [1.634, 1.282, 20.213], [7.103, 4.443, 19.078], [8.859, 0.022, 24.494], [5.354, 0.022, 24.497], [5.351, 9.152, 23.024], [3.541, 5.598, 20.458], [3.6, 0.06, 22.54], [2.207, 7.643, 16.928], [0.106, 2.784, 22.735], [3.597, 6.563, 24.118], [1.854, 3.902, 23.021], [0.115, 10.466, 20.403], [0.105, 0.062, 22.536], [0.1, 8.036, 22.728], [5.357, 2.464, 24.544], [1.846, 7.715, 24.547], [0.122, 3.852, 19.001], [7.048, 6.958, 18.908], [8.524, 3.62, 17.126], [3.605, 1.315, 24.124], [1.78, 2.174, 17.231], [8.929, 6.678, 20.524], [7.192, 9.447, 18.742], [1.856, 2.464, 24.551], [5.351, 7.712, 24.546], [5.257, 4.206, 20.826], [3.375, 4.321, 18.848], [7.098, 6.565, 24.113], [8.846, 4.132, 20.891], [7.096, 5.31, 22.528], [5.344, 8.133, 18.938], [8.852, 9.152, 23.02], [0.106, 1.313, 24.124], [3.986, 1.8, 19.305], [5.372, 7.618, 16.963], [8.943, 7.952, 18.811], [7.108, 2.785, 22.73], [8.847, 7.714, 24.545], [8.636, 7.402, 16.981], [6.767, 1.905, 19.238], [1.849, 9.152, 23.021], [3.599, 8.035, 22.734], [5.382, 9.786, 20.716], [1.829, 6.676, 20.548], [1.85, 5.272, 24.494], [8.855, 2.465, 24.551], [8.839, 9.415, 20.883], [0.1, 6.566, 24.118], [2.818, 10.382, 16.187], [6.393, 2.406, 15.47], [6.823, 5.696, 15.028], [0.155, 6.684, 18.698], [0.178, 3.12, 15.348], [7.299, 5.564, 17.114], [7.13, 8.533, 14.961], [1.873, 4.163, 20.939], [0.857, 2.638, 10.045], [3.841, 6.21, 16.533], [3.543, 9.408, 18.808], [0.223, 6.79, 15.518], [5.147, 2.204, 13.215], [5.315, 4.391, 17.181]]}, "structure_after_r2SCAN": {"cell_angstrom": [10.5, 10.5, 30.0], "elements": "O Si O O O Si Si Si Si O O Si O O O O Si O O O O O O Si O Si O O O O O Si O O O O Si O O Si O O Si O Si Si O O O Si Si Si Si O Si Si O Si O O O Si Si O O O O O O O O O O Hf O O O Hf Hf Hf O O O Hf O O O O Hf Hf Hf Hf O Hf Hf O O O O O Hf Hf O O O Hf Hf Hf O O O O O O O Hf O O O O O O O Hf O O Hf Hf Hf O O Hf O O O O Hf O O O O O O Hf Rb Rb O O Rb Y Rb O Rb Y O Rb O O", "tags": "10011101111111000001100011010111011110101011100001010001110100000111000122221112212121111111212211222121222122221112111221121212211122112211221211111111111111", "positions_angstrom": [[4.534, 9.899, 12.253], [4.524, 10.298, 6.112], [1.972, 4.996, 6.658], [3.146, 10.363, 10.095], [2.408, 5.427, 11.36], [3.845, 2.753, 12.436], [3.104, 3.962, 7.229], [9.949, 5.964, 12.288], [5.828, 9.375, 11.446], [0.842, 8.611, 10.48], [9.503, 4.314, 11.677], [0.565, 8.858, 12.067], [2.798, 3.698, 13.266], [7.286, 3.339, 10.831], [4.598, 0.019, 7.75], [3.506, 0.895, 5.449], [0.924, 6.164, 7.124], [7.426, 4.479, 6.506], [9.435, 8.549, 8.822], [0.626, 5.182, 13.194], [7.139, 10.214, 11.892], [1.912, 10.171, 7.054], [0.801, 6.593, 8.693], [9.848, 1.529, 6.457], [0.195, 7.519, 12.829], [7.224, 5.345, 13.57], [3.828, 8.836, 5.888], [8.839, 1.758, 12.237], [4.62, 3.964, 6.561], [6.016, 5.379, 12.47], [4.614, 6.155, 10.356], [10.432, 7.546, 9.673], [3.237, 8.404, 8.407], [2.796, 1.501, 12.038], [8.541, 6.213, 13.129], [2.894, 6.145, 14.209], [3.096, 10.463, 11.733], [7.57, 10.186, 7.706], [7.731, 3.764, 13.52], [2.565, 8.672, 6.932], [9.795, 9.891, 12.254], [9.697, 3.078, 6.863], [8.332, 3.301, 12.077], [6.121, 7.856, 11.867], [5.943, 6.386, 11.233], [2.15, 1.126, 6.332], [9.974, 0.565, 7.77], [9.91, 5.659, 6.74], [6.497, 2.114, 7.093], [3.576, 4.904, 10.318], [7.138, 0.727, 6.522], [8.627, 0.283, 11.607], [8.919, 4.444, 7.211], [8.658, 4.427, 8.83], [4.135, 9.626, 9.035], [7.319, 4.505, 9.714], [5.505, 9.321, 9.851], [2.263, 5.23, 13.071], [6.092, 4.233, 8.708], [1.933, 9.626, 12.508], [2.488, 2.455, 7.228], [8.942, 10.105, 8.588], [6.124, 3.7, 7.164], [1.508, 7.546, 6.45], [8.492, 1.073, 5.677], [7.175, 6.016, 10.253], [8.804, 0.363, 10.004], [9.776, 6.556, 10.734], [3.309, 4.565, 8.694], [6.03, 0.002, 5.576], [0.724, 1.404, 5.6], [4.069, 3.502, 10.952], [3.251, 3.174, 22.595], [5.001, 4.291, 22.876], [-0.245, 5.701, 22.394], [4.995, 5.662, 24.345], [3.354, 7.221, 18.694], [6.92, 0.543, 20.088], [6.749, 6.149, 20.423], [6.754, 1.708, 23.986], [6.752, 0.452, 22.404], [8.811, 1.591, 19.616], [1.5, 0.412, 24.358], [4.928, 3.721, 18.826], [6.749, 8.425, 22.587], [4.967, 7.23, 20.554], [1.519, 9.711, 20.732], [-0.201, 9.645, 18.628], [1.488, 8.28, 18.692], [3.102, 0.516, 20.208], [-0.197, 5.784, 20.237], [1.631, 3.227, 18.827], [3.24, 5.702, 22.394], [8.334, 3.45, 18.915], [8.505, 4.29, 22.879], [8.498, 5.665, 24.346], [1.273, 1.636, 20.039], [6.761, 4.802, 18.961], [8.507, 0.412, 24.356], [5.002, 0.413, 24.359], [4.999, 9.543, 22.886], [3.184, 5.97, 20.328], [3.248, 0.45, 22.402], [1.832, 7.94, 16.781], [-0.246, 3.175, 22.597], [3.245, 6.953, 23.98], [1.502, 4.292, 22.883], [-0.238, 10.825, 20.265], [-0.247, 0.453, 22.398], [-0.252, 8.427, 22.59], [5.005, 2.855, 24.405], [1.494, 8.105, 24.409], [-0.215, 4.204, 18.88], [6.702, 7.337, 18.781], [8.202, 3.961, 17.006], [3.253, 1.706, 23.986], [1.47, 2.528, 17.09], [8.586, 7.043, 20.379], [6.842, 9.831, 18.572], [1.504, 2.855, 24.413], [5.0, 8.103, 24.408], [4.898, 4.58, 20.688], [3.03, 4.718, 18.676], [6.747, 6.956, 23.975], [8.506, 4.498, 20.755], [6.744, 5.701, 22.39], [4.995, 8.502, 18.818], [8.5, 9.543, 22.882], [-0.246, 1.704, 23.986], [3.628, 2.186, 19.205], [5.028, 7.93, 16.836], [8.6, 8.31, 18.666], [6.756, 3.176, 22.592], [8.495, 8.105, 24.406], [8.308, 7.74, 16.838], [6.415, 2.266, 19.092], [1.498, 9.543, 22.883], [3.247, 8.426, 22.596], [5.031, 10.142, 20.553], [1.473, 7.051, 20.406], [1.498, 5.663, 24.356], [8.503, 2.856, 24.412], [8.482, 9.78, 20.732], [-0.252, 6.957, 23.979], [2.478, 10.662, 16.068], [6.069, 2.583, 15.555], [6.651, 5.892, 14.905], [-0.195, 7.032, 18.557], [-0.267, 3.084, 15.226], [6.95, 5.901, 17.013], [6.76, 8.793, 14.881], [1.541, 4.536, 20.792], [0.834, 2.73, 10.207], [3.503, 6.489, 16.482], [3.183, 9.79, 18.647], [-0.117, 6.633, 15.629], [5.104, 2.222, 13.161], [5.0, 4.706, 17.048]]}, "run_times": ["melt and quench of 2 cells with the learned potential PET-MAD, 64 runs (158 atoms): 3,027 to 5,849 s each on 4 vCPUs (AMD EPYC).", "r²SCAN relaxation, 123 runs (158 atoms): 144 to 1,060 s each on 16 vCPUs (AMD EPYC, Intel Xeon).", "HSE06 single point, 4 runs (158 atoms): 428 to 952 s each on 16 vCPUs (AMD EPYC, Intel Xeon)."]}